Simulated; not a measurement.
{"formula": "La3Ag9Al2", "space_group": "Immm", "property": "relaxed structure and formation energy", "method": {"name": "r²SCAN", "program": "dft", "known_error": "On alloys and other crystals with few anions or none in our tests, it missed measured formation enthalpies by 0.05 eV per atom and volumes by 1.5% on average. Its competing phases and elements may have used any of our builds. Put on one zero, their energies agreed within 0.13 meV per atom in nine of ten, but about one magnetic run in fifty ended in another state."}, "notes": ["A learned potential took the relaxation's first steps, and DFT finished it. No distortion of lower symmetry was looked for, except any that an order of spins or orbitals brings, so the crystal may be unstable against one.", "The hull is built from a list of measured and predicted phases of these elements, in the same method. Most of those were relaxed by a learned potential and then loosely by DFT, which in a few left the potential's cell as it was.", "In our tests the cohesive energies of 22 transition metals missed by 0.4 eV per atom on average, and a compound carries its elements' errors in proportion.", "The states at the Fermi level are averaged over about 0.1 eV.", "A label such as La1 counts that element's sites, in the structure's order.", "The formation energy is relative to double hcp La, fcc Ag and fcc Al.", "Our list of phases has no other structure of this formula, so none was compared."], "values": {"formation_energy_eV_per_atom": -0.241, "energy_above_hull_meV_per_atom": 68, "cohesive_energy_eV_per_atom": 3.44, "band_gap_eV": 0.0, "states_at_fermi_level_per_eV_per_atom": 0.55, "unenhanced_sommerfeld_coefficient_mJ_per_K2_per_mol_of_atoms": 1.29, "density_g_per_cm3": 7.84, "volume_Å3_per_atom": 21.79, "magnetic_order": "none", "dimensions_of_bonding": 3, "is_polar": false, "nearest_neighbours_Å": {"Ag–Al": 2.67, "Ag–Ag": 2.72, "La–Ag": 3.22}, "neighbours": {"La1": "12 Ag (4 at 3.22 and 8 at 3.49 Å), 4 Al at 3.73 Å and 2 La at 4.00 Å", "La2": "14 Ag at 3.26 to 3.65 Å, 2 Al at 3.31 Å and 1 La at 4.00 Å", "Ag1": "4 Ag at 2.72 Å, 4 Al at 3.10 Å and 4 La at 3.49 Å", "Ag2": "5 Ag (4 at 2.72 to 2.89 and 1 at 3.26 Å), 2 Al at 2.85 Å and 4 La (1 at 3.22, 2 at 3.34 and 1 at 3.65 Å)", "Ag3": "1 Al at 2.67 Å, 4 Ag (2 at 2.77, 1 at 2.78 and 1 at 2.89 Å) and 5 La (2 at 3.26, 2 at 3.49 and 1 at 3.59 Å)", "Al": "8 Ag (2 at 2.67, 4 at 2.85 and 2 at 3.10 Å) and 4 La (2 at 3.31 and 2 at 3.73 Å)"}, "lowest_mixture_of_other_formulas": [{"formula": "La14Ag51", "space_group": "P-6", "share_of_atoms": 0.637, "formation_energy_eV_per_atom": -0.253, "structure_is_from": "the Materials Project"}, {"formula": "La2Ag5Al5", "space_group": "Pmmm", "share_of_atoms": 0.263, "formation_energy_eV_per_atom": -0.394, "structure_is_from": "Alexandria"}, {"formula": "LaAgAl", "space_group": "Imm2", "share_of_atoms": 0.099, "formation_energy_eV_per_atom": -0.439, "structure_is_by_analogy": true}], "energy_above_that_mixture_meV_per_atom": 68}, "structure": {"cell": {"a": 4.656, "b": 9.916, "c": 13.218}, "sites": [["La", "2a", 0, 0, 0], ["La", "4i", 0, 0, 0.3028], ["Ag", "2d", 0.5, 0, 0.5], ["Ag", "8l", 0, 0.2801, 0.1235], ["Ag", "8l", 0, 0.3597, 0.3342], ["Al", "4h", 0, 0.206, 0.5]], "relaxed_in": "r²SCAN", "before_relaxation": {"source": "a calculated one from the Alexandria database", "space_group": "Immm", "cell": {"a": 4.69, "b": 9.963, "c": 13.329}, "sites": [["La", "2a", 0, 0, 0], ["La", "4i", 0, 0, 0.2991], ["Ag", "2d", 0.5, 0, 0.5], ["Ag", "8l", 0, 0.2823, 0.1265], ["Ag", "8l", 0, 0.36, 0.3395], ["Al", "4h", 0, 0.1941, 0.5]]}}, "notes_on_the_results": {"notes": ["No lower state came from starting with parallel or opposed spins."]}, "run_times": {"relaxation_and_ground_state": ["The learned potential PET-MAD, first guess at the structure, which DFT may not use (14 atoms): 12 s on 4 vCPUs (AMD EPYC).", "r²SCAN single point, 4 runs (14 atoms): from 21 s (144 k-points, light settings) to 30 s (45 k-points, spin-polarised) on 4 vCPUs (Intel Xeon), summing to 1.7 min.", "r²SCAN single point, 10 runs: from 7 s (14 atoms, 135 k-points, spin-polarised, light settings) to 47 s (28 atoms, 72 k-points, spin-polarised, light settings) on 16 vCPUs, summing to 3.6 min.", "r²SCAN relaxation (14 atoms, 135 k-points, 6 steps): 10 s on 16 vCPUs (AMD EPYC).", "r²SCAN single point with band energies (14 atoms, 135 k-points, bands at 148 k-points): 13 s on 16 vCPUs (AMD EPYC).", "Together these used 71 vCPU-minutes."]}}